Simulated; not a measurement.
{"formula": "FeSO3", "space_group": "R-3", "property": "band gap", "method": {"name": "HSE06, without phonons or spin–orbit coupling", "program": "dft", "known_error": "In our tests on 44 magnetic insulators of 3d metals, HSE06 missed the measured gap, mostly an edge of absorption, by 0.7 eV on average, and was usually too wide."}, "notes": ["Excitations within a partly filled d shell can absorb light far below this gap.", "Coordinates of k are in the reciprocal axes of the conventional cell.", "The remaining notes are on the crystal's structure and ground state.", "r²SCAN+U can choose the wrong magnetic order, or give one to a crystal that really has none."], "caution": "The crystal's structure or ground state is in some doubt; see the notes after the results.", "structure": {"cell": {"a": 12.799, "c": 7.811}, "sites": [["Fe", "18f", 0.0481, 0.2729, 0.0869], ["S", "18f", 0.0122, 0.1696, 0.6943], ["O", "18f", 0.017, 0.7328, 0.3674], ["O", "18f", 0.0377, 0.856, 0.1201], ["O", "18f", 0.0903, 0.8507, 0.7222]], "relaxed_in": "r²SCAN+U (U = 2.5 eV on Fe)", "starting_structure": "a measured one from the Crystallography Open Database"}, "values": {"band_gap_eV": 4.06, "gap_type": "direct", "valence_top_at": "zone-boundary point k = (0, 1, 0.5)", "conduction_bottom_at": "zone-boundary point k = (0, 1, 0.5)", "least_direct_gap_eV": 4.06, "sizes_of_the_largest_moments_within_atomic_spheres_μB": {"Fe": 3.49}}, "ground_state": {"method": "r²SCAN+U", "program": "dft", "energy_above_hull_meV_per_atom": 83, "band_gap_eV": 3.34, "magnetic_order": "antiferromagnetic"}, "notes_on_the_results": {"notes": ["The remaining notes are on the crystal's structure and ground state.", "One compound that might be among its lowest competing phases, Fe₇S₈ (from the Materials Project, space group P3_121, with 45 atoms in its primitive cell), went uncalculated, so the energy above the hull may be too low."]}, "run_times": {"this_property": ["HSE06 single point with band energies (30 atoms, 3×3×3 k-mesh, bands at 3 k-points, spin-polarised): 3.3 min on 16 vCPUs (AMD EPYC)."]}}